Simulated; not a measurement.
{"formula": "LaMgGaGe2", "space_group": "P3m1", "property": "electric field gradients and quadrupole couplings", "method": {"name": "r²SCAN", "program": "dft", "known_error": "In our tests on 74 crystals, 83 quadrupole couplings of various elements lay typically 10% from the measured ones, and within 25% four times in five, though small ones can be far off."}, "notes": ["The gradients are for atoms at rest. Vzz is the tensor's principal value of largest size. A coupling is the size of eQVzz/h, for the isotope's tabulated quadrupole moment Q (Stone, IAEA, INDC(NDS)-0833, 2021). A site's number counts its element's sites in the structure's order."], "caution": "Some of these results are doubtful; see the notes after them.", "structure": {"cell": {"a": 4.365, "c": 7.148}, "sites": [["La", "1a", 0, 0, 0], ["Mg", "1b", "1/3", "2/3", 0.3662], ["Ga", "1c", "2/3", "1/3", 0.6226], ["Ge", "1b", "1/3", "2/3", 0.7488], ["Ge", "1c", "2/3", "1/3", 0.2562]], "relaxed_in": "r²SCAN", "starting_structure": "a guess, made by putting other elements into a structure that a learned potential had relaxed, and scaling its cell"}, "values": {"sites": {"La": {"Vzz_1e21_V_per_m2": 1.48, "asymmetry": 0.0, "isotope": "139La", "quadrupole_coupling_size_MHz": 7.39, "highest_NQR_line_MHz": 1.58}, "Mg": {"Vzz_1e21_V_per_m2": 0.33, "asymmetry": 0.0, "isotope": "25Mg", "quadrupole_coupling_size_MHz": 1.58, "highest_NQR_line_MHz": 0.473}, "Ga": {"Vzz_1e21_V_per_m2": -2.62, "asymmetry": 0.0, "Vzz_axis": "along c (towards a neighbouring Ge)", "isotope": "69Ga", "quadrupole_coupling_size_MHz": 10.8, "highest_NQR_line_MHz": 5.42}, "Ge1": {"Vzz_1e21_V_per_m2": -7.54, "asymmetry": 0.0, "isotope": "73Ge", "quadrupole_coupling_size_MHz": 35.7, "highest_NQR_line_MHz": 5.95}, "Ge2": {"Vzz_1e21_V_per_m2": 10.8, "asymmetry": 0.0, "isotope": "73Ge", "quadrupole_coupling_size_MHz": 51.2, "highest_NQR_line_MHz": 8.53}}}, "ground_state": {"method": "r²SCAN", "program": "dft", "energy_above_hull_meV_per_atom": 29, "magnetic_order": "none"}, "notes_on_the_results": {"notes": ["By Löwdin's projections, Ga's p orbital along the axis of Vzz holds 0.74 electrons, and the two across it 0.68 each on average. These counts move charge from anions to cations, so they compare only between sites with like neighbours, and to about 0.03 electron. In our tests an imbalance of under 0.2 electron followed the gradient poorly.", "At La, Mg, Ge1 and Ge2, a coarser mesh of k-points may change the gradient by up to a quarter, or by 0.04 × 10²¹ V/m² where it is small.", "The remaining notes are on the crystal's structure and ground state.", "The ground state's bands, in r²SCAN, touch or overlap only slightly, and that functional can close a real gap."]}, "run_times": {"this_property": ["r²SCAN single point with electric field gradients (5 atoms, 3,600 k-points): 19 s on 16 vCPUs (AMD EPYC).", "r²SCAN single point with electric field gradients (5 atoms, 1,944 k-points): 30 s on 4 vCPUs (AMD EPYC).", "r²SCAN single point (5 atoms, 847 k-points): 22 s on 4 vCPUs (AMD EPYC).", "Together these used 8.5 vCPU-minutes."]}}